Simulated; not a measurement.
{"formula": "YRuPdSi2", "space_group": "I-4m2", "property": "Mössbauer parameters", "of": {"nucleus": "99Ru"}, "method": {"name": "r²SCAN", "program": "dft", "known_error": "In our tests its isomer shifts missed 11 measured ones by 0.06 mm/s on average, of a range of 1.9."}, "notes": ["The parameters are for atoms at rest. Velocities are for the γ ray of 89.4 keV. The coupling is eQVzz, for the excited level's tabulated quadrupole moment Q of +231 mb (Stone, IAEA, INDC(NDS)-0833, 2021).", "The isomer shift is against Ru metal, from the density at the nucleus by a straight line that is fitted to the measured shifts of 11 sites. Four of those are complex ions, which we calculated in salts of our own choice. We haven't compared this nucleus's calculated couplings with measured ones."], "values": {"sites": {"Ru": {"isomer_shift_mm_per_s": -0.36, "quadrupole_coupling_mm_per_s": -0.27, "Vzz_1e21_V_per_m2": -3.55, "asymmetry": 0, "Vzz_axis": "along c"}}}, "structure": {"cell": {"a": 4.058, "c": 10.036}, "sites": [["Y", "2a", 0, 0, 0], ["Ru", "2c", 0, 0.5, 0.25], ["Pd", "2d", 0, 0.5, 0.75], ["Si", "4e", 0, 0, 0.3789]], "relaxed_in": "r²SCAN", "starting_structure": "a calculated one from the Open Quantum Materials Database"}, "ground_state": {"method": "r²SCAN", "program": "dft", "energy_above_hull_meV_per_atom": 13, "magnetic_order": "none"}, "notes_on_the_results": {"notes": ["By Löwdin's projections, Ru's d orbitals hold 7.55 electrons, and dxy + dx²−y² − (dxz + dyz)/2 − dz² is −0.12, with z along the axis of Vzz. These counts move charge from anions to cations, so they compare only between sites with like neighbours, and to about 0.03 electron. A positive imbalance makes Vzz more positive, but uneven p orbitals, which aren't counted, often outweigh it."]}, "run_times": {"this_property": ["r²SCAN single point with electric field gradients, 2 runs (5 atoms): 22 s (2,304 k-points) and 56 s (4,800 k-points) on 4 vCPUs (Intel Xeon).", "r²SCAN single point (5 atoms, 1,125 k-points): 23 s on 4 vCPUs (Intel Xeon).", "Together these used 6.7 vCPU-minutes."]}}